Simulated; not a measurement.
{"material": "amorphous SiO₂/largely crystalline HfO₂ with an oxide layer of 75% Al and 25% Ba", "family": "dipole layers between amorphous silica and largely crystalline hafnia", "design": {"dopant": "Ba", "codopant": "Al", "share": 75}, "added_cations_1e14_per_cm2": {"Al": 5.44, "Ba": 1.81}, "method": "Learned potentials made this structure. NEP89 quenched the two films, and PET-MAD relaxed them, and then, with every mass set to 25 u, melted the middle of the stack at 5000 K, held it at 3200 K for 4.5 ps, cooled it to 1400 K in 9 ps and then to 100 K, and relaxed it. r²SCAN at 500 eV (PAW, Γ point, dipole correction) then relaxed it for up to 12 steps, towards 0.12 eV/Å. Atoms tagged 0 stayed where the potentials put them, and those tagged 2 moved as one body. The undoped stacks' and crystalline oxides' values were calculated beforehand in the DFT code, with the same PAW files. A threshold shift is the vacuum step of a blank, which is the same stack with a layer of HfO₂, less this stack's.", "check_against_measurements": "This method missed its check: for six elements, differences between mean shifts were 0.32 V off, where 0.25 was allowed and predicting no change gives 0.44. That supports a large change's direction, and not its size. The other quantities are unchecked. Measured with Al alone, in other stacks: +40 mV for each 10¹⁴/cm² (Suarez-Segovia et al., IEEE Electron Device Letters), and +0.12 V for 0.56 nm of its oxide (Zheng et al., IEEE Transactions on Electron Devices, 2022). No measured shift was compared for Ba.", "limits": "There is no silicon channel, gate metal or fixed charge, and the layer was put at the interface by hand. The potentials have no explicit long-range electrostatics. PET-MAD's energies favour large dipoles more than r²SCAN's do, so it probably exaggerates differences between layers. The slab's free faces can set its gap. The melt's height is fixed by an assumed volume for each oxide, which the added thickness mostly repeats.", "note": "This is one small glass. Its step scatters from glass to glass by 0.6 to 1.2 V, depending on the layer, so only the mean of many is a prediction. A state's shares are as the DFT code divides it among the atoms, and another division would give other shares.", "zero_of_the_shifts": "The blank only adds HfO₂ to HfO₂, which should shift nothing, yet its vacuum step lies 0.26 ± 0.05 V from that of the stack with no layer, for an unknown cause. So the zero of these shifts is unsure by about that much, and those from the blank were mostly more negative than the measured ones.", "threshold_shift_of_all_cells_V": {"mean": -0.43, "standard_error": 0.08, "cells": 127, "mean_from_the_stack_with_no_layer": -0.165}, "r2SCAN": {"vacuum_step_hafnia_less_silica_eV": -0.531, "slab_gap_eV": 4.063, "highest_filled_state_shares": {"O": 0.96, "Si": 0.0, "Hf": 0.03, "Al": 0.01, "Ba": 0.0}, "lowest_empty_state_shares": {"O": 0.42, "Si": 0.01, "Hf": 0.55, "Al": 0.02, "Ba": 0.0}, "threshold_shift_V": -1.26, "largest_force_left_eV_per_angstrom": 0.106, "dopants": {"Al": {"effective_coordination_number": 3.9, "oxygen_bond_angstrom": 1.769, "share_of_its_oxygens_on_Si": 0.25, "share_of_its_oxygens_on_Hf": 0.7}, "Ba": {"effective_coordination_number": 6.03, "oxygen_bond_angstrom": 2.794, "share_of_its_oxygens_on_Si": 0.38, "share_of_its_oxygens_on_Hf": 0.62}}, "Si_O_Si_bridges": 44, "oxygens_on_one_Si": 8, "O_O_bonds": 0}, "structure_from_the_learned_potentials": {"cell_angstrom": [10.5, 10.5, 29.0], "elements": "O O Si O Si O Si O O O O Si O Si O O Si O O O O O O Si O O O O Si O O O Si Si Si O O Si O O Si O Si O O Si Si O O Si O Si Si O Si Si O O O O O O O O O O O Si O O Si Si Hf O O Hf O Hf Hf O O O O O O Hf O Hf O O O O O Hf Hf O Hf Hf O O Hf Hf O O Hf Hf Hf O O Hf O Hf O O O O O O Hf Hf O O O Hf O Hf O O O O O O O O O O O O Hf O O O Hf Hf O O O O Al O Al Ba O Al O Al O O Al Ba O O Al", "tags": "1110001100010010101011111100111101111010010011000101000010111001101101012222221122122222112122221221112112112121112222121212112111211111211211211111111111111111111", "positions_angstrom": [[6.916, 4.742, 10.718], [2.954, 5.497, 9.98], [1.58, 6.004, 10.651], [10.055, 2.446, 9.091], [4.059, 4.326, 6.141], [10.076, 6.903, 7.933], [3.618, 6.731, 12.574], [7.413, 2.55, 16.191], [9.13, 8.247, 6.054], [6.52, 6.773, 7.896], [8.006, 0.011, 5.986], [4.607, 8.977, 10.665], [5.602, 4.932, 6.075], [1.937, 6.441, 5.833], [1.298, 7.377, 9.863], [5.473, 0.71, 6.724], [7.425, 5.632, 14.104], [7.048, 4.171, 8.128], [8.153, 9.234, 12.515], [9.766, 10.467, 7.839], [9.166, 0.616, 10.405], [5.452, 7.884, 9.859], [3.491, 9.586, 9.654], [2.894, 0.597, 9.49], [4.782, 3.782, 9.61], [9.595, 7.036, 12.31], [3.003, 5.303, 5.295], [2.064, 6.485, 7.459], [0.102, 0.015, 10.982], [8.957, 5.312, 14.378], [2.07, 3.17, 9.358], [3.82, 6.525, 14.169], [3.913, 1.186, 6.568], [8.908, 8.24, 11.456], [6.374, 3.696, 9.569], [5.6, 10.221, 11.064], [2.073, 6.321, 12.178], [9.46, 9.825, 6.349], [7.037, 6.576, 12.785], [7.665, 1.368, 8.181], [1.809, 9.397, 6.091], [8.006, 7.886, 10.083], [6.841, 5.403, 7.073], [6.835, 9.361, 8.1], [10.264, 8.97, 10.912], [0.598, 3.292, 10.041], [6.793, 7.977, 8.955], [0.389, 10.054, 5.565], [3.007, 0.001, 5.858], [5.335, 1.336, 11.04], [3.948, 2.685, 5.849], [3.312, 4.195, 9.146], [1.074, 7.456, 8.294], [0.328, 6.162, 5.528], [9.141, 1.09, 8.855], [9.542, 6.713, 6.406], [6.594, 4.361, 13.394], [3.537, 4.511, 7.622], [3.818, 1.484, 10.494], [6.513, 2.19, 10.244], [0.406, 4.916, 10.294], [3.166, 1.264, 8.013], [1.465, 8.93, 7.654], [0.6, 2.756, 11.55], [3.979, 8.201, 11.957], [2.218, 7.992, 5.329], [2.524, 1.847, 13.228], [6.241, 5.338, 12.047], [8.254, 5.712, 6.293], [1.352, 0.476, 10.018], [6.946, 0.243, 7.23], [0.96, 1.961, 12.949], [9.755, 8.746, 23.267], [2.752, 2.249, 21.699], [8.0, 4.653, 23.694], [8.004, 0.839, 22.179], [9.75, 2.251, 21.696], [4.502, 0.839, 22.182], [2.378, 7.584, 15.904], [2.707, 7.154, 18.038], [2.752, 7.497, 21.682], [1.003, 9.891, 23.699], [1.007, 8.852, 16.729], [8.006, 9.895, 23.7], [9.754, 4.97, 21.88], [6.254, 8.748, 23.271], [6.252, 10.224, 21.89], [1.005, 6.084, 22.162], [2.61, 10.122, 18.668], [10.346, 1.473, 17.217], [4.5, 9.894, 23.705], [4.511, 0.968, 20.096], [9.758, 7.497, 21.68], [2.754, 3.502, 23.28], [6.253, 3.506, 23.275], [8.001, 2.209, 23.651], [2.859, 1.897, 19.432], [9.752, 3.503, 23.278], [9.755, 10.224, 21.884], [8.619, 1.246, 19.227], [8.351, 0.914, 17.116], [4.676, 5.079, 15.408], [4.505, 2.207, 23.656], [8.839, 7.955, 15.055], [6.076, 7.273, 19.626], [1.003, 0.838, 22.178], [0.531, 10.271, 18.199], [1.119, 6.322, 20.061], [1.003, 7.448, 23.638], [9.792, 5.934, 19.357], [1.004, 4.647, 23.696], [5.441, 2.189, 16.508], [5.487, 6.539, 17.702], [0.546, 8.946, 19.652], [6.253, 4.97, 21.874], [8.006, 7.455, 23.633], [6.248, 2.25, 21.695], [2.755, 4.967, 21.882], [3.703, 5.321, 18.32], [8.004, 6.088, 22.16], [9.196, 9.504, 17.413], [4.505, 4.651, 23.696], [7.893, 6.292, 19.996], [2.753, 8.746, 23.27], [0.898, 1.369, 19.841], [6.41, 7.907, 16.635], [0.999, 2.204, 23.652], [4.479, 8.628, 19.774], [0.325, 0.483, 12.519], [6.204, 8.829, 14.75], [6.255, 7.5, 21.681], [4.649, 8.924, 16.745], [4.474, 3.267, 14.795], [3.884, 1.541, 17.683], [2.659, 3.77, 18.899], [8.205, 0.201, 15.114], [4.507, 7.454, 23.633], [4.532, 5.975, 20.044], [4.77, 10.184, 18.507], [2.753, 10.222, 21.886], [2.978, 5.494, 16.312], [4.678, 5.63, 11.95], [4.504, 6.086, 22.161], [2.343, 8.159, 19.72], [0.737, 6.832, 15.06], [6.739, 8.711, 18.4], [9.896, 3.98, 19.103], [5.392, 1.884, 12.541], [9.875, 6.805, 13.994], [3.059, 8.956, 14.687], [9.893, 8.088, 16.57], [8.161, 2.02, 13.37], [6.553, 6.068, 15.398], [4.603, 9.588, 15.069], [5.007, 4.086, 17.198], [9.834, 2.348, 19.781], [0.098, 2.612, 14.11], [4.777, 0.813, 14.982], [7.87, 9.254, 14.229], [0.239, 3.91, 16.281], [9.689, 6.607, 17.521], [6.3, 0.633, 17.528], [4.137, 1.907, 13.744]]}, "structure_after_r2SCAN": {"cell_angstrom": [10.5, 10.5, 29.0], "elements": "O O Si O Si O Si O O O O Si O Si O O Si O O O O O O Si O O O O Si O O O Si Si Si O O Si O O Si O Si O O Si Si O O Si O Si Si O Si Si O O O O O O O O O O O Si O O Si Si Hf O O Hf O Hf Hf O O O O O O Hf O Hf O O O O O Hf Hf O Hf Hf O O Hf Hf O O Hf Hf Hf O O Hf O Hf O O O O O O Hf Hf O O O Hf O Hf O O O O O O O O O O O O Hf O O O Hf Hf O O O O Al O Al Ba O Al O Al O O Al Ba O O Al", "tags": "1110001100010010101011111100111101111010010011000101000010111001101101012222221122122222112122221221112112112121112222121212112111211111211211211111111111111111111", "positions_angstrom": [[6.865, 4.769, 10.709], [2.92, 5.521, 9.94], [1.562, 6.026, 10.644], [10.055, 2.446, 9.091], [4.059, 4.326, 6.141], [10.076, 6.903, 7.933], [3.586, 6.748, 12.595], [6.99, 2.36, 16.159], [9.13, 8.247, 6.054], [6.52, 6.773, 7.896], [8.006, 0.011, 5.986], [4.609, 8.962, 10.66], [5.602, 4.932, 6.075], [1.937, 6.441, 5.833], [1.292, 7.404, 9.861], [5.473, 0.71, 6.724], [7.252, 5.531, 14.111], [7.048, 4.171, 8.128], [8.034, 9.122, 12.438], [9.766, 10.467, 7.839], [9.158, 0.58, 10.384], [5.458, 7.868, 9.863], [3.49, 9.564, 9.645], [2.887, 0.576, 9.489], [4.758, 3.772, 9.608], [9.502, 6.902, 12.175], [3.003, 5.303, 5.295], [2.064, 6.485, 7.459], [0.086, -0.016, 10.981], [8.778, 5.125, 14.281], [2.055, 3.168, 9.407], [3.832, 6.462, 14.178], [3.913, 1.186, 6.568], [8.871, 8.184, 11.408], [6.352, 3.709, 9.567], [5.618, 10.206, 11.015], [2.05, 6.343, 12.168], [9.46, 9.825, 6.349], [6.915, 6.539, 12.829], [7.665, 1.368, 8.181], [1.809, 9.397, 6.091], [8.032, 7.857, 10.009], [6.841, 5.403, 7.073], [6.835, 9.361, 8.1], [10.244, 8.941, 10.954], [0.562, 3.316, 10.051], [6.793, 7.977, 8.955], [0.389, 10.054, 5.565], [3.007, 0.001, 5.858], [5.344, 1.316, 11.014], [3.948, 2.685, 5.849], [3.288, 4.198, 9.15], [1.074, 7.456, 8.294], [0.328, 6.162, 5.528], [9.141, 1.09, 8.855], [9.542, 6.713, 6.406], [6.407, 4.308, 13.348], [3.537, 4.511, 7.622], [3.83, 1.462, 10.47], [6.509, 2.203, 10.239], [0.393, 4.942, 10.27], [3.166, 1.264, 8.013], [1.465, 8.93, 7.654], [0.425, 2.792, 11.554], [3.992, 8.222, 11.981], [2.218, 7.992, 5.329], [2.455, 1.943, 13.018], [6.135, 5.328, 12.03], [8.254, 5.712, 6.293], [1.349, 0.456, 10.027], [6.946, 0.243, 7.23], [0.872, 1.972, 12.91], [9.194, 8.466, 23.086], [2.19, 1.968, 21.517], [7.439, 4.372, 23.513], [7.443, 0.558, 21.998], [9.189, 1.97, 21.514], [3.941, 0.558, 22.001], [2.062, 7.429, 15.77], [2.194, 6.895, 17.889], [2.191, 7.216, 21.501], [0.442, 9.61, 23.518], [0.588, 8.631, 16.571], [7.445, 9.614, 23.519], [9.193, 4.689, 21.698], [5.693, 8.467, 23.09], [5.691, 9.943, 21.709], [0.444, 5.804, 21.981], [2.108, 9.93, 18.503], [9.866, 1.28, 17.196], [3.939, 9.614, 23.524], [3.975, 0.719, 19.933], [9.197, 7.216, 21.498], [2.193, 3.222, 23.099], [5.692, 3.225, 23.094], [7.44, 1.928, 23.47], [2.31, 1.616, 19.262], [9.191, 3.222, 23.096], [9.194, 9.943, 21.702], [8.032, 1.014, 19.125], [7.882, 0.717, 17.02], [4.502, 4.969, 15.496], [3.944, 1.926, 23.474], [8.61, 7.77, 14.868], [5.521, 6.985, 19.451], [0.442, 0.557, 21.996], [0.053, 10.026, 18.054], [0.587, 6.056, 19.88], [0.442, 7.168, 23.457], [9.244, 5.681, 19.222], [0.443, 4.366, 23.514], [5.012, 1.979, 16.437], [4.931, 6.327, 17.421], [0.057, 8.713, 19.516], [5.692, 4.69, 21.693], [7.445, 7.174, 23.452], [5.688, 1.969, 21.514], [2.194, 4.686, 21.7], [3.128, 5.029, 18.171], [7.443, 5.807, 21.979], [8.728, 9.257, 17.28], [3.944, 4.371, 23.515], [7.324, 6.015, 19.808], [2.192, 8.465, 23.089], [0.354, 1.095, 19.711], [5.944, 7.77, 16.502], [0.438, 1.923, 23.471], [3.946, 8.37, 19.589], [0.289, 0.477, 12.504], [5.893, 8.731, 14.643], [5.694, 7.219, 21.5], [4.15, 8.734, 16.542], [4.349, 3.183, 14.749], [3.431, 1.293, 17.54], [2.023, 3.468, 18.611], [7.907, 0.057, 14.999], [3.946, 7.173, 23.452], [3.986, 5.691, 19.851], [4.272, 9.958, 18.354], [2.192, 9.941, 21.705], [2.653, 5.284, 16.128], [4.592, 5.659, 11.873], [3.943, 5.805, 21.98], [1.831, 7.898, 19.566], [0.537, 6.559, 14.901], [6.241, 8.448, 18.295], [9.371, 3.736, 18.964], [5.372, 1.824, 12.528], [9.683, 6.62, 13.858], [2.673, 8.778, 14.46], [9.481, 7.867, 16.464], [8.063, 1.992, 13.427], [6.429, 5.928, 15.439], [4.215, 9.432, 14.861], [4.572, 3.834, 17.236], [9.297, 2.089, 19.608], [0.042, 2.541, 14.132], [4.395, 0.664, 14.839], [7.599, 9.101, 14.12], [0.014, 3.807, 16.298], [9.276, 6.375, 17.39], [5.84, 0.327, 17.347], [4.026, 1.884, 13.627]]}, "run_times": ["melt and quench of 2 cells with the learned potential PET-MAD, 64 runs (163 atoms): 2,420 to 5,878 s each on 4 vCPUs (AMD EPYC, Intel Xeon).", "r²SCAN relaxation, 127 runs (163 atoms): 106 to 1,000 s each on 16 vCPUs (AMD EPYC, Intel Xeon).", "HSE06 single point, 4 runs (163 atoms): 404 to 1,352 s each on 16 vCPUs (AMD EPYC, Intel Xeon)."]}